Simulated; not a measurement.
{"formula": "Y4SeS3", "space_group": "P6_3/mmc", "property": "band gap", "method": {"name": "HSE06, without phonons or spin–orbit coupling", "program": "dft", "known_error": "In our tests HSE06 closed several narrow gaps, of up to 0.3 eV, and an optical one of 0.75 eV. A zero can also be false where the real crystal has a lower symmetry."}, "notes": ["The calculation keeps the crystal's symmetry, so it could miss a gap that needs orbitals or charges to order, or atoms to pair."], "values": {"band_gap_eV": 0.0}, "structure": {"cell": {"a": 3.913, "c": 26.396}, "sites": [["Y", "4e", 0, 0, 0.1785], ["Y", "4f", "1/3", "2/3", 0.0637], ["Se", "2c", "1/3", "2/3", 0.25], ["S", "2a", 0, 0, 0], ["S", "4f", "1/3", "2/3", 0.6211]], "relaxed_in": "r²SCAN", "starting_structure": "a calculated one from the Alexandria database"}, "ground_state": {"method": "r²SCAN", "program": "dft", "energy_above_hull_meV_per_atom": 0, "band_gap_eV": 0.0, "magnetic_order": "none"}, "run_times": {"this_property": ["HSE06 single point with band energies (16 atoms, 49 k-points, bands at 10 k-points): 38 s on 16 vCPUs (AMD EPYC)."]}}